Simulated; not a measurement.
{"formula": "Co2Ni8Ge", "space_group": "C2/m", "property": "magnetocrystalline anisotropy and orbital moments", "method": {"name": "r²SCAN with spin–orbit coupling, in the projected form, by second variation, summed by tetrahedra, without the spins' canting", "program": "dft", "known_error": "On 20 ferromagnetic metals in our tests, given their measured structures and orders, it had the measured easy direction for 16 and the anisotropy constant within a factor of two for 10, but another order can reverse its sign. r²SCAN has no unique form for spins that can tilt. On 60 random magnets with small cells, in the DFT code but with smearing, older PAW data and coarser k-meshes, the spin–orbit part in its multicollinear form, which we trust less, differed from the projected form's by a median of 21%, and had the other sign for 6."}, "notes": ["The anisotropy field is 2K/M, the magnetic hardness is √(K/μ₀M²), and the bound on the energy product is for a coercivity as large as that field.", "The anisotropy is for 0 K, and includes the dipolar energy. We haven't tested the orbital moments against measurements.", "An element's sites are numbered as they come in the structure.", "The remaining notes are on the crystal's structure and ground state.", "r²SCAN puts the magnetic metals Cr, Fe and Co too low in energy beside many of their compounds, so one that has been made can seem unstable, most of all where that element is among its competing phases.", "r²SCAN can give a metal moments that are too large, or that the real one lacks, and can choose the wrong order."], "structure": {"cell": {"a": 12.67, "b": 3.524, "c": 5.469, "beta": 103.96}, "sites": [["Co", "4i", 0.2728, 0, 0.3675], ["Ni", "4i", 0.0912, 0, 0.4535], ["Ni", "4i", 0.1835, 0, 0.9105], ["Ni", "4i", 0.3617, 0, 0.8138], ["Ni", "4i", 0.4522, 0, 0.2747], ["Ge", "2a", 0, 0, 0]], "relaxed_in": "r²SCAN", "starting_structure": "a calculated one from the Alexandria database"}, "values": {"anisotropy_constant_MJ_per_m3": 0.39, "anisotropy_energy_meV_per_magnetic_atom": 0.029, "easy_axis": "[0.87 0 1]", "hard_axis": "[−0.12 0 1]", "direction_is_clear_of_the_k_point_error": true, "anisotropy_field_T": 1.2, "magnetic_hardness_parameter": 0.86, "bound_on_the_energy_product_kJ_per_m3": 130, "spin_magnetisation_T": 0.81, "orbital_moments_μB": {"spins along [0.87 0 1]": {"Co": 0.086, "Ni1": 0.047, "Ni2": 0.042, "Ni3": 0.04, "Ni4": 0.028}, "spins along b": {"Co": 0.078, "Ni1": 0.036, "Ni2": 0.04, "Ni3": 0.033, "Ni4": 0.032}}}, "ground_state": {"method": "r²SCAN", "program": "dft", "energy_above_hull_meV_per_atom": 41, "magnetic_order": "ferromagnetic"}, "notes_on_the_results": {"notes": ["Spin–orbit coupling is added to the collinear state by second variation. In r²SCAN the spin moments within atomic spheres are Co 2.03, Ni1 0.64, Ni2 0.68, Ni3 0.61, Ni4 0.52 μB. The magnetic atoms are taken to be those of Co, Ni1, Ni2, Ni3 and Ni4.", "The easiest direction is [0.87 0 1]. Spins along b cost 0.0287 meV per magnetic atom more, and along [−0.12 0 1], the hardest, 0.0381. The barrier between the first two is K = 0.388 MJ/m³, to within about 0.027 from the k-points and how they are summed.", "In meV per magnetic atom, the energy along b less that along [0.87 0 1] is made of +0.0304 from spin–orbit coupling in second variation with smearing, +0.0032 from removing the smearing and −0.0049 from the dipolar fields between the atoms (without a sample's shape). Half the change in each element's spin–orbit energy is Co +0.0309, Ni −0.0012, Ge −0.0005. That splits what two elements cause together equally between them, and would add up to the first part if second order were exact.", "Orbital moments are means over a site's atoms, projected on orthogonalised (Löwdin) atomic orbitals, in second variation, and positive where parallel to the atom's spin.", "The dipolar part is summed over the spin density of the run without spin–orbit coupling. It leaves out each atom's field on itself, taking an atom to be all the points that lie nearest to it.", "In its projected form, r²SCAN sees the spin density only along the direction that is being tested, so a tilt of the spins away from that direction has no exchange field. Symmetry lets the spins cant when they lie along some of these directions. The projected form leaves out the energy of that canting, which can exceed the whole anisotropy, and reverse its sign.", "The finest k-mesh has 2,688 points. The directions' energies are summed on it by tetrahedra, which have no smearing but converge more slowly with the k-mesh. The density, the spin and orbital moments and the elements' shares have a Gaussian smearing of 0.1 eV. The PAW data and the cutoff, of 561 eV, are the defaults of the DFT code."]}, "run_times": {"this_property": ["r²SCAN single point (11 atoms, 336 k-points, spin-polarised): 39 s on 8 vCPUs (Intel Xeon).", "NumPy and SciPy, dipolar sum over the spin density: 4 s on 8 vCPUs (Intel Xeon).", "r²SCAN single point with force-theorem magnetic anisotropy, continued from the converged state (11 atoms, 336 k-points, 2,688-point k-mesh for the non-self-consistent bands, spin-polarised): 7.3 min on 8 vCPUs (Intel Xeon).", "Together these used 64 vCPU-minutes."]}}